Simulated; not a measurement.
{"formula": "BaSO4", "space_group": "Pnma", "property": "quasiparticle band gap", "method": {"name": "G₀W₀ from r²SCAN, without phonons or spin–orbit coupling, but for the values that name the coupling", "program": "dft", "known_error": "In our tests on 11 crystals to which it gave over 7 eV, G₀W₀ from r²SCAN missed the measured band gap by 0.45 eV on average and by up to 0.9, and was too wide in all five oxides and too narrow in three of four fluorides."}, "notes": ["For the gap with spin–orbit coupling, each band edge is moved as the coupling moves it in r²SCAN.", "Excitons absorb light below this gap: by some tens of meV in a covalent semiconductor, by up to several tenths of an eV in an oxide, and by 1 to 4 eV where molecular ions or separate groups, such as NO₂⁻ or VO₄³⁻, hold them.", "The DFT code gives the quasiparticle levels, and our own scripts extrapolate them in plane waves and k-points and interpolate them onto a denser mesh of k-points.", "Coordinates of k are in the reciprocal axes of the conventional cell."], "caution": "Some of these results are doubtful; see the notes after them.", "values": {"band_gap_eV": 9.59, "gap_type": "indirect, but nearly direct", "valence_top_at": "zone-boundary point k = (0.5, 0, 0.5)", "conduction_bottom_at": "Γ", "least_direct_gap_eV": 9.62, "least_direct_gap_at": "Γ", "numerical_error_eV": 0.09, "quasiparticle_weight_at_valence_top": 0.81, "quasiparticle_weight_at_conduction_bottom": 0.87, "gap_between_the_same_states_in_r²SCAN_eV": 7.03, "gap_between_the_same_states_with_bare_exchange_eV": 16.9, "band_gap_with_spin_orbit_eV": 9.59, "least_direct_gap_with_spin_orbit_eV": 9.62}, "structure": {"cell": {"a": 8.905, "b": 5.454, "c": 7.177}, "sites": [["Ba", "4c", 0.1845, 0.25, 0.1577], ["S", "4c", 0.0635, 0.25, 0.6906], ["O", "4c", 0.1851, 0.25, 0.5502], ["O", "4c", 0.4135, 0.25, 0.8942], ["O", "8d", 0.0807, 0.0291, 0.8115]], "relaxed_in": "r²SCAN", "starting_structure": "a calculated one from the Materials Project"}, "ground_state": {"method": "r²SCAN", "program": "dft", "energy_above_hull_meV_per_atom": 0, "band_gap_eV": 7.01, "magnetic_order": "none"}, "notes_on_the_results": {"notes": ["Other k-points, in another valley or along a flat band, lie so near an edge in energy that whether the gap is direct is too close to tell. Taken at face value, the valence band is about as high at a point near k = (0, 0, 0.33) as at the zone-boundary point k = (0.5, 0, 0.5).", "In r²SCAN the valence-band top is at a point near k = (0, 0, 0.33), where G₀W₀'s band is too near its own top to tell which is higher.", "On 16 k-points, with the screening and the empty bands cut off at 100 eV, G₀W₀'s gap is an unconverged 9.03 eV. Extrapolating the mesh, from 8 and 16 points, changes that by −0.01 eV. Extrapolating the basis, by runs with harder PAW files and cutoffs of up to 260 eV on a coarser mesh, and by a remainder that is fitted to higher cutoffs in small cells, changes it by +0.57 eV. The numerical error is about ±0.09 eV, mostly from the basis.", "Leaving out phonons usually makes so wide a gap wider than the real one, but G₀W₀ itself can fall short here, and the two errors then partly cancel: against measured gaps with the phonons' narrowing removed, G₀W₀ from r²SCAN was 0.3 eV too narrow in MgO and 0.9 in LiF.", "Spin–orbit coupling changes r²SCAN's gap by under 0.02 eV.", "The remaining notes are on the crystal's structure and ground state.", "The crystal's relaxation began in space group P2_12_12_1 with 24 atoms in the primitive cell, and ended within 0.03 Å of the higher symmetry of space group Pnma.", "Learned potentials relaxed some other structures of this formula and put them higher, and DFT didn't calculate them, so one may still be lower."]}, "run_times": {"this_property": ["G₀W₀@r²SCAN quasiparticle energies with their ground state, 4 runs (24 atoms): from 28 s (2 k-points, 871 bands, 100 eV screening cutoff) to 1.8 min (2 k-points, 1,757 bands, 165 eV screening cutoff) on 4 vCPUs (AMD EPYC), summing to 4.7 min.", "G₀W₀@r²SCAN quasiparticle energies with their ground state, 2 runs (24 atoms): 53 s (16 k-points, 871 bands, 100 eV screening cutoff) and 68 s (2 k-points, 3,398 bands, 260 eV screening cutoff) on 16 vCPUs (AMD EPYC).", "r²SCAN single point with band energies (24 atoms, 36 k-points, bands at 2 k-points): 28 s on 4 vCPUs (AMD EPYC).", "r²SCAN+SOC single point with band energies (24 atoms, 36 k-points, with a search for the band edges over many further k-points): 33 s on 16 vCPUs (AMD EPYC).", "r²SCAN single point with band energies (24 atoms, 36 k-points, bands at 1 k-point): 19 s on 4 vCPUs (AMD EPYC).", "Together these used 63 vCPU-minutes."]}}